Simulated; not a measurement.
{"formula": "PdSb2O4", "space_group": "P4/ncc", "property": "orbital make-up of the electronic states", "method": {"name": "r²SCAN, with Löwdin's projections of the states", "program": "our DFT code", "known_error": "In our tests on 61 crystals, our DFT code and VASP agreed within 0.05 eV on a centre and 1 point on a share nine times in ten, but another choice of orbitals often changes a share by 10 to 60% of itself, and typically moves a centre by 0.1 eV, or by 0.3 for an early metal's d and 0.7 for a metal's p."}, "notes": ["Our DFT code projects the states on free atoms' orbitals, made orthogonal by Löwdin's method, and our own script averages over energy, so counts and shares are approximate.", "A shell's centre is the mean energy of the middle 80% of its filled states, over all its element's atoms, and its marks are the means around their 10% and 90% points. Its count includes its share of the bonds, so a formally empty shell has one too.", "What a shell has below the lowest energy that is counted, as in the 2s bands of N, O and F, is left out, so its count can be short.", "Energies are from the Fermi level, and states are counted down to −12 eV, or −17 for Sb 5s. A shell may have gaps between its marks, so its centre is a mean and needn't be a level. Weight in a distant band can pull a mark far out, and the centre too.", "Densities of states are of both spins, and are converged to about 5%, except beside narrow peaks and in dips. Those at the Fermi level are averaged over about 0.1 eV, so beside a steep edge they take in its tail.", "The rest of the states lies in shells that aren't named, such as most elements' outer s, or in no orbital, as between the atoms. Most metals' empty p shells aren't projected on, so their neighbours' counts and shares take in part of that weight.", "These states are calculated without spin–orbit coupling, which would split Sb 5p."], "structure": {"origin_choice": 2, "cell": {"a": 8.861, "c": 5.578}, "sites": [["Pd", "4c", 0.25, 0.25, 0.0701], ["Sb", "8f", 0.0745, 0.9255, 0.25], ["O", "16g", 0.0595, 0.1223, 0.0713]], "relaxed_in": "r²SCAN", "starting_structure": "a calculated one from the Open Quantum Materials Database"}, "values": {"filled_shells": {"Pd 4d": {"electrons_per_atom": 8.6, "centre_eV": -3.36, "lower_mark_eV": -6.8, "upper_mark_eV": -1.5}, "Sb 5s": {"electrons_per_atom": 1.5, "centre_eV": -8.17, "lower_mark_eV": -11.2, "upper_mark_eV": -2.8}, "Sb 5p": {"electrons_per_atom": 1.6, "centre_eV": -5.33, "lower_mark_eV": -7.7, "upper_mark_eV": -2.2}, "O 2p": {"electrons_per_atom": 5.0, "centre_eV": -5.41, "lower_mark_eV": -8.7, "upper_mark_eV": -2.8}}, "states_at_the_fermi_level_per_eV_per_atom": 0.11, "mean_states_per_eV_per_atom_in_ranges_from_the_fermi_level": {"−1.5 to 0 eV": 0.071, "−0.3 to 0 eV": 0.11, "0 to 0.3 eV": 0.1, "0 to 1.5 eV": 0.2}, "shares_at_the_fermi_level_percent": {"Pd 4d": 67, "O 2p": 18, "Sb 5p": 6, "the rest": 9}, "states_at_the_fermi_level_per_eV_per_atom_of_its_element": {"Pd 4d": 0.53, "Sb 5s": 0.001, "Sb 5p": 0.025, "O 2p": 0.035}}, "ground_state": {"method": "r²SCAN", "program": "our DFT code", "energy_above_hull_meV_per_atom": 125, "magnetic_order": "none"}, "notes_on_the_results": {"notes": ["Within 1.5 eV of the Fermi level the density of states, per eV and atom and averaged over about 0.1 eV, is highest (0.44) at +0.75 eV. It stays above half of that from +0.43 to +1.03 eV. Within 1.5 eV of the Fermi level it is lowest (0.023) at +1.30 eV."]}, "run_times": {"this_property": ["Our DFT code, r²SCAN single point with density of states (28 atoms, 112 k-points, 768-point k-mesh for the density of states): 55 s on 16 vCPUs (AMD EPYC)."]}}